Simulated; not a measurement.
{"formula": "ZrNb2C3", "space_group": "Immm", "property": "surface energy and work function", "of": {"face": "(1 0 3)", "termination": "ZrNb2C3, with ZrNb2C3 at 2.28 Å beneath it as cut"}, "method": {"name": "r²SCAN on a slab", "program": "dft", "known_error": "In our r²SCAN tests, work functions were 0.2 eV too low on average and up to 0.7 (37 faces of 16 crystals), and five elements' mean surface energies within 21% of measurement; compounds' are untested."}, "notes": ["The surface stress is rough: in our test on one face of a metal, it went from 0.8 to 1.9 N/m with the mesh and the thickness.", "The cut breaks 19.3 Zr–Nb (3.21 to 3.23 Å), 16.1 Nb–Nb (3.19 to 3.23 Å), 12.9 Nb–C (2.25 to 2.27 Å), 6.4 Zr–C (2.31 Å) and 3.2 Zr–Zr (3.22 Å) bonds per nm², for the two new faces together.", "The slab is bare and stoichiometric. A learned potential (PET-OMat) chose its cut and starting positions, from which r²SCAN relaxed it. A reconstruction may have been missed, and no other thickness was tried."], "structure": {"cell": {"a": 3.217, "b": 4.556, "c": 9.652}, "sites": [["Zr", "2a", 0, 0, 0], ["Nb", "4i", 0, 0, 0.3347], ["C", "2d", 0.5, 0, 0.5], ["C", "4j", 0.5, 0, 0.1712]], "relaxed_in": "r²SCAN", "starting_structure": "a calculated one from the Alexandria database", "slab": {"atoms": 30, "thickness_A": 11.4, "surface_cell": {"a": 4.56, "b": 7.2, "gamma": 108.5}}}, "values": {"surface_energy_J_per_m2": 1.59, "work_function_eV": 3.4, "tensile_surface_stress_averaged_over_directions_N_per_m": 3.0, "outer_atoms_move_out_from_slab_middle_A": {"C": 0.0, "Nb": -0.17, "Zr": -0.01}}, "ground_state": {"method": "r²SCAN", "program": "dft", "energy_above_hull_meV_per_atom": 16, "magnetic_order": "none"}, "run_times": {"this_property": ["The learned potential PET-OMat, first guess at the structure, which DFT may not use (6 atoms): 11 s on 4 vCPUs (AMD EPYC).", "The learned potential PET-OMat, screening and relaxations of candidate slabs, 3 runs (at most 112 atoms): from 26 s (1 face) to 1.7 min (14 faces) on 16 vCPUs (AMD EPYC), summing to 2.7 min.", "r²SCAN relaxation in a fixed cell (30 atoms, 64 k-points, cell with vacuum, 6 steps): 19 s on 16 vCPUs (AMD EPYC).", "r²SCAN single point (30 atoms, 144 k-points, cell with vacuum): 18 s on 16 vCPUs (AMD EPYC).", "r²SCAN single point (6 atoms, 4,176 k-points): 28 s on 4 vCPUs (Intel Xeon 6975P-C).", "r²SCAN relaxation in a fixed cell, 2 runs (cell with vacuum): 32 s (30 atoms, 64 k-points, 7 steps) and 43 s (36 atoms, 48 k-points, 6 steps) on 16 vCPUs (AMD EPYC).", "r²SCAN single point, 4 runs: from 9 s (6 atoms, 3,168 k-points) to 43 s (36 atoms, 108 k-points, cell with vacuum) on 16 vCPUs (AMD EPYC), summing to 1.9 min.", "Together these used 1.8 vCPU-hours.", "These runs were for 3 cuts of its faces together."]}}